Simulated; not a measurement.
{"formula": "Y2Ti3Si4", "space_group": "P2_1/c", "property": "orbital make-up of the electronic states", "method": {"name": "r²SCAN, with Löwdin's projections of the states", "program": "our DFT code", "known_error": "In our tests on 61 crystals, our DFT code and VASP agreed within 0.05 eV on a centre and 1 point on a share nine times in ten, but another choice of orbitals often changes a share by 10 to 60% of itself, and typically moves a centre by 0.1 eV, or by 0.3 for an early metal's d and 0.7 for a metal's p."}, "notes": ["Our DFT code projects the states on free atoms' orbitals, made orthogonal by Löwdin's method, and our own script averages over energy, so counts and shares are approximate.", "A shell's centre is the mean energy of the middle 80% of its filled states, over all its element's atoms, and its marks are the means around their 10% and 90% points. Its count includes its share of the bonds, so a formally empty shell has one too.", "Energies are from the Fermi level, and states are counted down to −17 eV. A shell may have gaps between its marks, so its centre is a mean and needn't be a level. Weight in a distant band can pull a mark far out, and the centre too.", "Densities of states are of both spins, and are converged to about 5%, except beside narrow peaks and in dips. Those at the Fermi level are averaged over about 0.1 eV, so beside a steep edge they take in its tail.", "The rest of the states lies in shells that aren't named, such as most elements' outer s, or in no orbital, as between the atoms. Most metals' empty p shells aren't projected on, so their neighbours' counts and shares take in part of that weight.", "The d shell of Y is wide enough to take in part of the neighbours' states, so its weight in the filled states and at the Fermi level can be too high."], "caution": "The crystal's structure or ground state is in some doubt; see the notes after the results.", "values": {"filled_shells": {"Y 4d": {"electrons_per_atom": 2.3, "centre_eV": -2.39, "lower_mark_eV": -7.2, "upper_mark_eV": -0.3}, "Ti 3d": {"electrons_per_atom": 2.9, "centre_eV": -1.49, "lower_mark_eV": -4.5, "upper_mark_eV": -0.2}, "Si 3p": {"electrons_per_atom": 3.1, "centre_eV": -2.75, "lower_mark_eV": -5.4, "upper_mark_eV": -1.3}}, "states_at_the_fermi_level_per_eV_per_atom": 0.65, "mean_states_per_eV_per_atom_in_ranges_from_the_fermi_level": {"−1.5 to 0 eV": 0.62, "−0.3 to 0 eV": 0.69, "0 to 0.3 eV": 0.67, "0 to 1.5 eV": 0.54}, "shares_at_the_fermi_level_percent": {"Ti 3d": 64, "Y 4d": 22, "Si 3p": 8, "the rest": 7}, "states_at_the_fermi_level_per_eV_per_atom_of_its_element": {"Y 4d": 0.65, "Ti 3d": 1.25, "Si 3p": 0.11}}, "structure": {"cell": {"a": 7.051, "b": 7.051, "c": 6.852, "beta": 108.88}, "sites": [["Y", "4e", 0.3096, 0.1694, 0.4327], ["Ti", "2a", 0, 0, 0], ["Ti", "4e", 0.2429, 0.6763, 0.2506], ["Si", "4e", 0.0022, 0.1238, 0.63], ["Si", "4e", 0.4164, 0.5403, 0.6298]], "relaxed_in": "r²SCAN", "starting_structure": "a calculated one from the Alexandria database"}, "ground_state": {"method": "r²SCAN", "program": "our DFT code", "energy_above_hull_meV_per_atom": 0, "magnetic_order": "ferromagnetic"}, "notes_on_the_results": {"notes": ["Within 1.5 eV of the Fermi level the density of states, per eV and atom and averaged over about 0.1 eV, is highest (0.87) at −0.60 eV. It stays above half of that from −0.97 to +0.58 eV. Within 1.5 eV of the Fermi level it is lowest (0.34) at +0.90 eV.", "The remaining notes are on the crystal's structure and ground state.", "DFT often gives a metal weak moments that the real one lacks, so this one's may not be real."]}, "run_times": {"this_property": ["Our DFT code, r²SCAN single point with density of states (18 atoms, 180 k-points, 10×10×10 k-mesh for the density of states, spin-polarised): 2.7 min on 16 vCPUs (AMD EPYC)."]}}